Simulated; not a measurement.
{"film": "amorphous In–Ga–Sn–Zn oxide (In:Ga:Sn:Zn = 2:1:1:2)", "defect": "one H in an oxygen vacancy", "method": "Plane-wave PAW DFT in our DFT code, at the one k-point (¼, ¼, ¼) and at the film's own fixed lattice. r²SCAN found the structures, with the middle of a smooth cutoff at 330 eV in the searches and then at 540 eV. HSE06, DD-PBE0 and HISS are single points at those structures, at 510 eV. DD-PBE0 has 1/ε∞ = 0.259 of exact exchange, by the film's calculated ε∞, and HISS is a double range-separated hybrid. An even number of electrons was relaxed without spin, and then tested for a lower magnetic state in r²SCAN, but in the hybrids only at saddles with a narrow gap. \"HSE06, relaxed\" is no single point, but has each structure converged again in HSE06. At each charge DFT relaxed starting structures about the site, and for a full shell that stayed there a learned potential proposed more. The lowest form at the site was taken, which needn't be the lowest in the cell. Where hops were searched, it then settled, step by step, into any lower minimum that it reaches with its electrons kept, either over less than 0.2 eV or, if that minimum is no hop away, by a way no higher than its lowest hop. Values are for the settled form unless they say otherwise. Only forms with the H on metal were searched, and a hydroxyl beside trapped electrons may lie lower, as one did by 1.1 eV in r²SCAN in a cell of amorphous SnO₂. Further electrons count as the defect's if a metal within 4.2 Å of the H has a good share of them, so their trap may be a new bond beside it. Some starts at −1 moved metals, an O or the H by 1 to 3 Å to make room for one, and how fast such a form arises is unknown. The learned potential followed up only the first round of those starts, and only where that gave a new or lower form. A formation energy has the Fermi level at the conduction edge, counts O from ½O₂ and H from ½H₂ at rest, and has Kumagai and Oba's correction for a charge's images. A level (q/q′) is the Fermi level at which those charges tie. Levels are counted from the same method's conduction edge in the perfect cell, with its atoms at rest, so a negative one is in the gap and a positive one in the band. A hop moves an O or H by over 1.5 Å to another site, or changes what an H is bonded to. It keeps any trapped electrons at every minimum and saddle on its way, and in r²SCAN has a barrier back of at least 0.15 eV. Its barrier is r²SCAN's highest saddle over the start, with no zero-point energy or correction for images. Where it has several, those within 0.1 eV of that one were tested too, and some lower ones, as where its prefactor is large. Its rate adds the waiting time over any of them that lengthens the wait by a quarter or more in some method. An untested one may still be the slowest. A rate is along that one way, and counts no time in any minimum but the start. A hop's end may fall further. A single hop may be undone, so these aren't the activation energies of diffusion. Rates are from harmonic transition-state theory with quantum modes and no thermal expansion, times Skodje and Truhlar's tunnelling factor for a parabolic barrier. A prefactor is one saddle's rate divided by exp(−barrier/kT), so it includes the zero-point energy, which the barrier leaves out. Every method's rate has r²SCAN's prefactor, in which any other mode within 15 cm⁻¹ of zero counts as 15. A site that has no such form, as one that traps nothing, has no value. A hop is a site's lowest of its sort in r²SCAN, even where the defect would sooner ionise. A site has no value where none of that sort was converged, and may have none where its search suggests a lower one, so those that have one needn't be typical. Nor has it one in a method in which the hop is shallow, with a filled level at its start or a counted saddle over the conduction edge or within 0.3 eV of it. Two sites of a cell that give the same values, as where they lead to one form, count once. Each quantity is over the sites that have it in all the methods shown, and a method that lacks over a fifth of its sites isn't shown. Sites are grouped by the metals about the vacant site, the hydroxyl's O or the hydride, and for a level about the O that was taken out.", "film's_making": "The film is modelled by 6 cubic and periodic cells of 145 atoms, with no surface and no hydrogen of their own. They're fully oxidised (In at +3, Ga at +3, Sn at +4, Zn at +2), so no cation dopes them, and they have no carriers. A learned potential cooled each from a melt, at 30 K/ps from 1,900 to 700 K, at no pressure. Its cations began mixed at random, and cells so small can't show whether they would separate. 1 more of this film's cells was dropped for beginning to crystallise. r²SCAN relaxed the cells to zero pressure, though a cube keeps a shear stress, mostly of 1 to 2 GPa, and aged them: it put a vacancy (neutral, and +2) or a proton at each O, or a hydride beside each metal atom, relaxed, undid that and relaxed again, and kept forms that were over 0.04 eV lower with no O–O or metal–metal bond. A wider search can still find lower ones. A sputtered or ALD film isn't made so, and its structure may differ.", "known_errors": {"levels": "A random sample of defects was repeated, across some tens of amorphous oxides of In or Sn with various other cations. At the same structures, 34 r²SCAN levels differed in VASP by 0.03 eV, and 70 formation energies by 0.05 (root mean squares; 2 and 4% of the gap). From each method's conduction edge, 136 levels lay on average 0.53 eV higher in r²SCAN than in the RPA with G₀W₀'s edge, and 0.38 higher in HSE06 (20 and 14% of G₀W₀'s gap). DD-PBE0's and HISS's differed from the RPA's by 2 and 4% of it (root mean squares), though their gaps are 19 and 23% wider. None of those was a one-electron level, or that of a hydroxyl's own search. The following tests are of the same methods in amorphous In–Ga–Zn oxides, and not in this film. At 34 sites r²SCAN's search was repeated with twice the effort and another seed. Of their 60 forms, 49 kept their energy within 0.05 eV. Seven came out lower, by up to 0.4 eV (about 30% of r²SCAN's gap), and four higher, by up to 0.75. Forms in five compositions were relaxed again in cells eight times as large, in r²SCAN at the lower cutoff and with no new search. Some bare vacancies then gave their electrons to the band, and fell by 0.4 to 1.5 eV (30% of r²SCAN's gap or more), so the small cell can hold forms that a film wouldn't. They were all three neutral ones whose filled level lay within 0.3 eV of the conduction edge, three of 13 from there to 0.7, and seven of nine at +1 within 0.6, but none of 13 deeper forms. With electrons kept at the defect, 39 levels moved by 0.05 eV (root mean square; 4% of that gap), and 81 formation energies by 0.06, but 20 others, in which more than five atoms move over 0.5 Å, by 0.18 (15%). Those tests were made before starts that rearrange the film were added at −1. With about twice the starts, that form's energy then stayed within 0.05 eV at 11 of 16 sites, fell at two, by up to 0.7 eV (about half of r²SCAN's gap), and rose at three, by up to 0.5. In cells eight times as large, 20 forms with two electrons trapped beside one H were relaxed again too. Five of the nine whose filled level lay over r²SCAN's conduction edge or within 0.3 eV of it gave them to the band, but none of 11 deeper ones. With their electrons kept, their levels moved by 0.05 eV (root mean square; 3% of r²SCAN's gap).", "hops": "A random sample of defects was repeated, across some tens of amorphous oxides of In or Sn with various other cations. At the same structures, 55 r²SCAN barriers differed in VASP by 0.04 eV (root mean square; 5% of their mean). Against the RPA at the same structures, 227 barriers differed by 14% of their mean in r²SCAN, 8% in HSE06, 7% in DD-PBE0 and 18% in HISS (root mean squares). On average r²SCAN's were 7% lower, and HISS's 7% higher. The following tests are of the same methods in amorphous In–Ga–Zn oxides, and not in this film. At 34 sites r²SCAN's search was repeated with twice the effort and another seed. Of their 50 lowest barriers, 37 stayed within 0.05 eV. The rest moved by a median of 24%, and three several-fold, mostly as the defect began in another form. At the full cutoff and with opposite finite differences, 12 hops' r²SCAN prefactors moved by 0.08 of a decade (root mean square; 20%), but the harmonic approximation itself wasn't tested. Converged again in cells eight times as large, in r²SCAN at the lower cutoff, 61 barriers moved by 0.10 eV (root mean square; 12% of their mean), and most where the defect rearranges the film widely. Nine more had saddles whose filled level lay over r²SCAN's conduction edge or within 0.3 eV of it, and at least four of those ionised. Even with their electrons kept at the defect, the nine fell by 25% on average (17% in HSE06 at those structures), and two by over 75%."}, "lab_check": {"levels": "Nothing that this method gives for defects in this film has been checked against measurements. Against six measured amorphous oxides with Sn or Mg, HSE06's gaps were on average 31% too narrow, and HISS's and DD-PBE0's 12 and 15% off (root mean squares). What follows is of the same method in oxides of In, Ga and Zn alone. We found no measured thermodynamic level or formation energy of this defect in an amorphous film, so those and their trends with composition are unchecked. In crystalline ZnO, r²SCAN makes H on an O site a shallow donor, as is observed. Five of hydrogen's harmonic wavenumbers in crystalline ZnO and In₂O₃ were 5.3% from measured ones in r²SCAN (root mean square, with the stretches' anharmonicity taken out), which just misses our bar of 5%. This defect's two were 8% low and 5% high. HSE06's gap of amorphous InGaZnO₄ is 21% under measured ones, and DD-PBE0's and HISS's are 8 to 9% over.", "hops": "Nothing that this method gives for defects in this film has been checked against measurements. Against six measured amorphous oxides with Sn or Mg, HSE06's gaps were on average 31% too narrow, and HISS's and DD-PBE0's 12 and 15% off (root mean squares). What follows is of the same method in oxides of In, Ga and Zn alone. We found no measured barrier or rate that is known to be this defect's, so these values are unchecked. Models of films' anneals and transistors' drift that were built on like calculations have missed their tests against measurements."}, "density_g/cm³": 6.36, "sites": "12 in 6 cells, each chosen at random, apart from its cell's others", "of_which_are_in_a_lower_form_of_their_cell,_to_which_the_defect_led,_and_needn't_be_typical": 1, "mean_gap_eV": {"r²SCAN": 1.21, "HSE06": 2.29, "DD-PBE0": 3.08, "HISS": 3.23, "HSE06, relaxed": 2.37}, "sites_that_trap_no_further_electrons_in_r²SCAN,_which_alone_searched_them": 0, "other_sites_by_their_stable_charge_at_the_conduction_edge,_before_any_hop": {"r²SCAN": {"+1": 12}, "HSE06": {"+1": 12}, "DD-PBE0": {"+1": 11, "−1": 1}, "HISS": {"+1": 11, "−1": 1}, "HSE06, relaxed": {"+1": 12}}, "sites_whose_lowest_way_out_found_in_r²SCAN_is_to_ionise,_by_charge": {"+1": 1}, "the level (+1/−1) from the conduction edge, in eV": {"sites": 12, "mean": {"r²SCAN": 0.92, "HSE06": 0.74, "DD-PBE0": 0.41, "HISS": 0.43, "HSE06, relaxed": 0.7}, "standard_deviation": {"r²SCAN": 0.22, "HSE06": 0.23, "DD-PBE0": 0.24, "HISS": 0.28, "HSE06, relaxed": 0.23}, "least": {"r²SCAN": 0.39, "HSE06": 0.15, "DD-PBE0": -0.2, "HISS": -0.27, "HSE06, relaxed": 0.1}, "most": {"r²SCAN": 1.24, "HSE06": 1.05, "DD-PBE0": 0.71, "HISS": 0.79, "HSE06, relaxed": 1.01}, "note": "At 8 of those 12 sites it rests on a form that is shallow in r²SCAN, with a filled level over the conduction edge or within 0.3 eV of it, and half or more of such forms ionised in a larger cell of an In–Ga–Zn oxide."}, "the level (+1/−1) from the conduction edge once each charge has made the most downhill of its lowest few hops, if any, in eV": {"sites": 12, "mean": {"r²SCAN": 0.97, "HSE06": 0.8, "DD-PBE0": 0.46, "HISS": 0.47, "HSE06, relaxed": 0.76}, "standard_deviation": {"r²SCAN": 0.22, "HSE06": 0.24, "DD-PBE0": 0.24, "HISS": 0.28, "HSE06, relaxed": 0.24}, "least": {"r²SCAN": 0.39, "HSE06": 0.15, "DD-PBE0": -0.2, "HISS": -0.27, "HSE06, relaxed": 0.1}, "most": {"r²SCAN": 1.24, "HSE06": 1.05, "DD-PBE0": 0.71, "HISS": 0.79, "HSE06, relaxed": 1.01}, "note": "At 8 of those 12 sites it rests on a form that is shallow in r²SCAN, with a filled level over the conduction edge or within 0.3 eV of it, and half or more of such forms ionised in a larger cell of an In–Ga–Zn oxide."}, "the formation energy at charge +1, in eV": {"sites": 12, "mean": {"r²SCAN": 2.95, "HSE06": 2.92, "DD-PBE0": 3.27, "HISS": 3.53, "HSE06, relaxed": 2.95}, "standard_deviation": {"r²SCAN": 0.43, "HSE06": 0.47, "DD-PBE0": 0.47, "HISS": 0.57, "HSE06, relaxed": 0.46}, "least": {"r²SCAN": 2.28, "HSE06": 2.15, "DD-PBE0": 2.49, "HISS": 2.53, "HSE06, relaxed": 2.19}, "most": {"r²SCAN": 3.56, "HSE06": 3.64, "DD-PBE0": 4.01, "HISS": 4.47, "HSE06, relaxed": 3.67}}, "the formation energy at charge −1, in eV": {"sites": 12, "mean": {"r²SCAN": 4.79, "HSE06": 4.4, "DD-PBE0": 4.09, "HISS": 4.4, "HSE06, relaxed": 4.35}, "standard_deviation": {"r²SCAN": 0.54, "HSE06": 0.55, "DD-PBE0": 0.55, "HISS": 0.6, "HSE06, relaxed": 0.55}, "least": {"r²SCAN": 3.93, "HSE06": 3.57, "DD-PBE0": 3.24, "HISS": 3.52, "HSE06, relaxed": 3.53}, "most": {"r²SCAN": 5.9, "HSE06": 5.55, "DD-PBE0": 5.25, "HISS": 5.64, "HSE06, relaxed": 5.5}, "note": "At 8 of those 12 sites it rests on a form that is shallow in r²SCAN, with a filled level over the conduction edge or within 0.3 eV of it, and half or more of such forms ionised in a larger cell of an In–Ga–Zn oxide."}, "the trapped electrons' Kohn–Sham level, where it's the highest filled one, at charge −1, from the conduction edge, in eV": {"sites": 12, "mean": {"r²SCAN": -0.19, "HSE06": -0.77, "DD-PBE0": -1.49, "HISS": -1.31, "HSE06, relaxed": -0.88}, "standard_deviation": {"r²SCAN": 0.27, "HSE06": 0.32, "DD-PBE0": 0.34, "HISS": 0.39, "HSE06, relaxed": 0.28}, "least": {"r²SCAN": -0.58, "HSE06": -1.24, "DD-PBE0": -1.98, "HISS": -1.87, "HSE06, relaxed": -1.3}, "most": {"r²SCAN": 0.17, "HSE06": -0.34, "DD-PBE0": -1.04, "HISS": -0.8, "HSE06, relaxed": -0.46}, "note": "It leaves out any site whose level is buried in the valence band in one of these methods, and so may be too shallow. At 8 of those 12 sites it rests on a form that is shallow in r²SCAN, with a filled level over the conduction edge or within 0.3 eV of it, and half or more of such forms ionised in a larger cell of an In–Ga–Zn oxide."}, "the energy of filling the same site's vacancy from H₂, from charge 0 to +1, for each H and with electrons at the conduction edge, in eV": {"sites": 10, "mean": {"r²SCAN": -0.71, "HSE06": -0.5, "DD-PBE0": -0.18, "HISS": -0.3, "HSE06, relaxed": -0.46}, "standard_deviation": {"r²SCAN": 0.35, "HSE06": 0.38, "DD-PBE0": 0.39, "HISS": 0.42, "HSE06, relaxed": 0.39}, "least": {"r²SCAN": -1.3, "HSE06": -1.19, "DD-PBE0": -0.86, "HISS": -0.97, "HSE06, relaxed": -1.15}, "most": {"r²SCAN": -0.22, "HSE06": 0.03, "DD-PBE0": 0.35, "HISS": 0.29, "HSE06, relaxed": 0.07}}, "the energy of filling the same site's vacancy from H₂, from charge +2 to +1, for each H and with electrons at the conduction edge, in eV": {"sites": 10, "mean": {"r²SCAN": 0.03, "HSE06": -0.17, "DD-PBE0": -0.53, "HISS": -0.72, "HSE06, relaxed": -0.2}, "standard_deviation": {"r²SCAN": 0.48, "HSE06": 0.47, "DD-PBE0": 0.47, "HISS": 0.52, "HSE06, relaxed": 0.48}, "least": {"r²SCAN": -1.1, "HSE06": -1.32, "DD-PBE0": -1.67, "HISS": -1.9, "HSE06, relaxed": -1.33}, "most": {"r²SCAN": 0.7, "HSE06": 0.38, "DD-PBE0": 0.01, "HISS": -0.16, "HSE06, relaxed": 0.42}}, "the barrier of the lowest hop found at charge +1 (from H on metal to a hydroxyl), in eV": {"sites": 10, "mean": {"r²SCAN": 1.27, "HSE06": 1.32, "DD-PBE0": 1.34, "HISS": 1.52, "HSE06, relaxed": 1.31}, "standard_deviation": {"r²SCAN": 0.28, "HSE06": 0.32, "DD-PBE0": 0.33, "HISS": 0.37, "HSE06, relaxed": 0.32}, "least": {"r²SCAN": 0.95, "HSE06": 1.0, "DD-PBE0": 1.02, "HISS": 1.14, "HSE06, relaxed": 1.01}, "most": {"r²SCAN": 1.83, "HSE06": 1.89, "DD-PBE0": 1.91, "HISS": 2.18, "HSE06, relaxed": 1.88}, "note": "In r²SCAN the defect would probably ionise first at 1 of them."}, "log10 of the rate per second of the lowest hop found at charge +1 (from H on metal to a hydroxyl), at 100 °C": {"sites": 10, "mean": {"r²SCAN": -2.8, "HSE06": -3.4, "DD-PBE0": -3.7, "HISS": -6.2, "HSE06, relaxed": -3.4}, "standard_deviation": {"r²SCAN": 3.7, "HSE06": 4.2, "DD-PBE0": 4.2, "HISS": 4.7, "HSE06, relaxed": 4.1}}, "log10 of the rate per second of the lowest hop found at charge +1 (from H on metal to a hydroxyl), at 250 °C": {"sites": 10, "mean": {"r²SCAN": 1.7, "HSE06": 1.2, "DD-PBE0": 1.1, "HISS": -0.7, "HSE06, relaxed": 1.3}, "standard_deviation": {"r²SCAN": 2.6, "HSE06": 2.9, "DD-PBE0": 2.9, "HISS": 3.3, "HSE06, relaxed": 2.9}}, "log10 of the rate per second of the lowest hop found at charge +1 (from H on metal to a hydroxyl), at 400 °C": {"sites": 10, "mean": {"r²SCAN": 4.3, "HSE06": 3.9, "DD-PBE0": 3.8, "HISS": 2.4, "HSE06, relaxed": 3.9}, "standard_deviation": {"r²SCAN": 2.0, "HSE06": 2.2, "DD-PBE0": 2.2, "HISS": 2.5, "HSE06, relaxed": 2.2}}, "the barrier of the lowest hop found at charge +1 (H moves among the metals), in eV": {"sites": 8, "mean": {"r²SCAN": 1.49, "HSE06": 1.52, "DD-PBE0": 1.52, "HISS": 1.62, "HSE06, relaxed": 1.51}, "standard_deviation": {"r²SCAN": 0.62, "HSE06": 0.6, "DD-PBE0": 0.6, "HISS": 0.59, "HSE06, relaxed": 0.6}, "least": {"r²SCAN": 0.64, "HSE06": 0.67, "DD-PBE0": 0.68, "HISS": 0.76, "HSE06, relaxed": 0.67}, "most": {"r²SCAN": 2.24, "HSE06": 2.21, "DD-PBE0": 2.21, "HISS": 2.25, "HSE06, relaxed": 2.18}}, "log10 of the rate per second of the lowest hop found at charge +1 (H moves among the metals), at 100 °C": {"sites": 8, "mean": {"r²SCAN": -6.2, "HSE06": -6.5, "DD-PBE0": -6.6, "HISS": -8.0, "HSE06, relaxed": -6.4}, "standard_deviation": {"r²SCAN": 8.5, "HSE06": 8.2, "DD-PBE0": 8.2, "HISS": 8.0, "HSE06, relaxed": 8.2}}, "log10 of the rate per second of the lowest hop found at charge +1 (H moves among the metals), at 250 °C": {"sites": 8, "mean": {"r²SCAN": -0.5, "HSE06": -0.7, "DD-PBE0": -0.8, "HISS": -1.8, "HSE06, relaxed": -0.6}, "standard_deviation": {"r²SCAN": 6.1, "HSE06": 5.9, "DD-PBE0": 5.9, "HISS": 5.8, "HSE06, relaxed": 5.9}}, "log10 of the rate per second of the lowest hop found at charge +1 (H moves among the metals), at 400 °C": {"sites": 8, "mean": {"r²SCAN": 2.7, "HSE06": 2.5, "DD-PBE0": 2.5, "HISS": 1.7, "HSE06, relaxed": 2.6}, "standard_deviation": {"r²SCAN": 4.8, "HSE06": 4.6, "DD-PBE0": 4.6, "HISS": 4.5, "HSE06, relaxed": 4.6}}}